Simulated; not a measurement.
{"formula": "SrZnV2O7", "space_group": "P2_1/c", "property": "surface energy and band edges", "of": {"face": "(1 0 -1)", "termination": "O, with ZnO at 0.22 Å and VO at 1.00 Å beneath it as cut"}, "method": {"name": "r²SCAN on a slab, with HSE06 for the band edges that are marked so", "program": "dft", "known_error": "In our tests on ten faces, ionisation energies were on average 0.4 eV off in HSE06 and 0.8 in r²SCAN, and up to 1.1 and 1.7 too low (MgO), and seven faces' affinities 0.3 and 0.4 eV off on average, and up to 0.9 and 1.2; the surface energy is untested."}, "notes": ["The cut isn't flat, but goes round some atoms.", "The cut breaks 10.1 Sr–O (2.52 to 2.80 Å) and 5.0 Zn–O (1.95 to 2.02 Å) bonds per nm², for the two new faces together.", "The slab is bare and stoichiometric. A learned potential (PET-OMat) chose its cut and starting positions, from which r²SCAN relaxed it, with its middle held. A reconstruction may have been missed.", "The remaining notes are on the crystal's structure and ground state.", "In our tests on thirteen oxides of pentavalent V, the gap in r²SCAN was from 13% narrower than the measured one to 30% wider, and more often wider."], "values": {"surface_energy_J_per_m2": 0.61, "ionisation_energy_eV": 7.45, "electron_affinity_eV": 4.25, "ionisation_energy_hse06_eV": 8.22, "electron_affinity_hse06_eV": 3.8, "gap_at_face_eV": 3.2, "tensile_surface_stress_averaged_over_directions_N_per_m": 1.1, "outer_atoms_move_out_from_slab_middle_A": {"O": -0.05}}, "structure": {"cell": {"a": 7.443, "b": 6.67, "c": 13.38, "beta": 117.52}, "sites": [["Sr", "4e", 0.2281, 0.1494, 0.4766], ["Zn", "4e", 0.2093, 0.1088, 0.7329], ["V", "4e", 0.2177, 0.6553, 0.4614], ["V", "4e", 0.3059, 0.5895, 0.7204], ["O", "4e", 0.0168, 0.6789, 0.9202], ["O", "4e", 0.1696, 0.6978, 0.1938], ["O", "4e", 0.2004, 0.0278, 0.8703], ["O", "4e", 0.2283, 0.0872, 0.2819], ["O", "4e", 0.2541, 0.5068, 0.5805], ["O", "4e", 0.4146, 0.698, 0.9927], ["O", "4e", 0.4416, 0.132, 0.6999]], "relaxed_in": "r²SCAN", "starting_structure": "a calculated one from the Materials Project", "slab": {"atoms": 132, "thickness_A": 22.2, "surface_cell": {"a": 6.67, "b": 11.93, "gamma": 90.0}}}, "ground_state": {"method": "r²SCAN", "program": "dft", "energy_above_hull_meV_per_atom": 0, "magnetic_order": "none"}, "run_times": {"this_property": ["The learned potential PET-OMat, first guess at the structure, which DFT may not use (44 atoms): 10 s on 4 vCPUs (AMD EPYC).", "The learned potential PET-OMat, screening and relaxations of candidate slabs, 4 runs: from 4.4 min (at most 128 atoms, 1 face) to 16 min (at most 200 atoms, 7 faces) on 16 vCPUs, summing to 33 min.", "r²SCAN relaxation in a fixed cell, 6 runs (6 k-points, cell with vacuum): from 60 s (88 atoms, 6 steps) to 3.4 min (132 atoms, 7 steps) on 16 vCPUs (Intel Xeon), summing to 13 min.", "r²SCAN single point, 12 runs: from 13 s (88 atoms, 2 k-points, cell with vacuum) to 1.9 min (132 atoms, 6 k-points, cell with vacuum) on 16 vCPUs (Intel Xeon), summing to 9.1 min.", "r²SCAN single point with band energies, 4 runs: from 13 s (44 atoms, 18 k-points, bands at 1 k-point) to 4.0 min (132 atoms, 6 k-points, bands at 14 k-points, cell with vacuum) on 16 vCPUs (Intel Xeon), summing to 11 min.", "r²SCAN single point with band energies (44 atoms, 12 k-points, bands at 1 k-point): 52 s on 4 vCPUs (Intel Xeon).", "HSE06 single point with band energies (44 atoms, 12 k-points, bands at 3 k-points): 38 s on 16 vCPUs (Intel Xeon).", "HSE06 single point, 3 runs (88 atoms, cell with vacuum): from 1.8 min (2 k-points) to 6.0 min (4 k-points) on 16 vCPUs (Intel Xeon), summing to 9.7 min.", "Together these used 21 vCPU-hours.", "These runs were for 3 cuts of its faces together."]}}